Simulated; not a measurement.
{"molecule": "Ge(OMe)", "what": "The cross section and rate for the ionisation of methoxogermanium by electrons, with its polarisability, in the gas", "formula": "CH3GeO", "ligands": {"OMe": "methoxo"}, "about": "Each species is calculated as one molecule in vacuum, in its lowest form found. Molecules are chosen to fill series, and some have never been made.", "series": ["The ions of M(OMe), in the gas", "The ions of GeX, in the gas", "The ions of GeHₙ(OMe), in the gas", "The ions of GeMeₙ(OMe), in the gas", "The ions of GeClₙ(OMe), in the gas", "The ions of Ge(OMe)ₙ, in the gas"], "method": {"structure": "The lowest form found of the neutral, a doublet, from starts that the learned potential OrbMol-v2 proposed. It was relaxed in ωB97X-D3(BJ), in PySCF.", "cross_section": "The binary-encounter-Bethe (BEB) model of Kim and Rudd (Phys. Rev. A 50, 3954), a formula with no fitted constant, on the binding and kinetic energies of Hartree–Fock orbitals from PySCF 2.15.1. Those are in def2-TZVP. The level with the largest share (96%) of the orbital that ωB97X-D3(BJ)'s ion lacks is moved to ωB97M-V's vertical ionisation energy, as is any that lies above that, and the others keep Hartree–Fock's energies, which are often too deep. The rates depend strongly on those levels, so they're rougher than the peak. It's the total over all the ions that a collision gives, but leaves out excitation followed by autoionisation. Orbitals of like energies are listed together. Atoms beyond Ne have that basis uncontracted, and SBKJC core potentials, after Huo and Kim (Chem. Phys. Lett. 319, 576). Ionisation from those cores is left out.", "on_G₀W₀'s_levels": "The same sum, on ωB97X-D3(BJ)'s orbitals in that basis, with their binding energies from PySCF's G₀W₀ (density-fitted, by analytic continuation), and with no level moved. Each estimates a band of the photoelectron spectrum, without spin–orbit coupling, though beyond about 20 eV a real band often breaks up into satellites. Levels that DFT puts deeper than 40 eV only keep DFT's energies, and are marked so. A level's make-up is Löwdin's, in the free atoms' orbitals. Each spin has levels of its own, which only roughly stand for the ion's multiplets.", "dipole_and_polarisability": "ωB97M-V without its VV10 term, in PySCF, with all electrons in x2c-TZVPPall and diffuse functions. The polarisability is the electronic part alone, from the dipole in small static fields."}, "checks_against_measurements": ["On 13 measured peak cross sections of main-group molecules (etchants, CO2 and halides of Si, Ga, Ge and Sn), BEB on Hartree–Fock's levels is off by a mean of 1.54 Å² (20.6%), and it misses the limits that were set beforehand (20% in values, 50% in their differences, and 85% of those with the right sign). Its mean signed error is -9.8%, and its largest is 3.71 Å². Its differences between related molecules are 38% off, and 10 of the 11 that are clearly not zero have the right sign. On those 13, BEB on G₀W₀'s levels is off by 22.7%, and misses the limits too. On 7 more (alcohols, oxides of nitrogen and C2H2), which are too few to judge, the two are off by 12.5% and 20.6%, or 16.1% and 19.5% with a rough value for SiMe4.", "The rates, and the cross sections away from the peak, aren't checked.", "On 240 measured photoelectron bands up to 20 eV, of 50 small closed-shell molecules with no metal (matched in order), G₀W₀ is off by a mean of 0.24 eV (1.6%) and at most 1.0 eV, which passes the limit of 3% that was set beforehand. On 58 measured first bands of closed shells, many with heavy atoms, G₀W₀ is off by a mean of 0.15 eV (1.3%) and at most 0.5 eV, which passes the limit of 3% that was set beforehand. Radicals' aren't checked.", "On 16 measured polarisabilities (of hydrides, halides, three metallocenes and OsO4), ωB97M-V is off by a mean of 0.31 Å³ (3.6%), which passes the limit of 6% that was set beforehand, as do its trends. It had no case like this one, so this counts as unchecked."], "vertical_ionisation_energy_eV": {"ωB97M-V": 6.83, "PBE0-D3(BJ)": 6.94, "r²SCAN-D4": 7.01, "B2GP-PLYP-D3(BJ)": 6.83, "CCSD(T)": 6.89}, "Hartree–Fock_orbitals_[binding_eV,kinetic_eV,electrons]": [[7.2, 13.8, 1, "moved to the ionisation energy"], [11.1, 30.3, 1], [12.0, 39.9, 1], [12.1, 49.4, 2], [13.5, 37.6, 1], [14.2, 32.6, 1], [16.5, 39.1, 2], [16.7, 33.5, 2], [18.3, 37.2, 1], [19.0, 33.0, 1], [25.0, 40.9, 2], [36.1, 69.0, 2], [306.7, 436.0, 2], [559.1, 794.5, 2]], "BEB_cross_section_Å²": {"8 eV": 0.316, "10 eV": 0.823, "12 eV": 1.27, "15 eV": 2.21, "20 eV": 3.83, "30 eV": 6.13, "50 eV": 7.82, "70 eV": 8.08, "100 eV": 7.73, "200 eV": 6.02, "500 eV": 3.5, "1000 eV": 2.11}, "its_peak": {"eV": 68, "Å²": 8.08}, "BEB_rate_coefficient_for_Maxwellian_electrons_m³_per_s": {"kT = 2 eV": {"value": 8.8e-16, "with_the_methods'_highest_and_lowest_ionisation_energies": [7.8e-16, 8.8e-16]}, "kT = 3 eV": {"value": 4.1e-15, "with_the_methods'_highest_and_lowest_ionisation_energies": [3.7e-15, 4.1e-15]}, "kT = 5 eV": {"value": 1.7e-14, "with_the_methods'_highest_and_lowest_ionisation_energies": [1.6e-14, 1.7e-14]}, "kT = 10 eV": {"value": 6.8e-14, "with_the_methods'_highest_and_lowest_ionisation_energies": [6.6e-14, 6.8e-14]}}, "on_G₀W₀'s_levels": {"G₀W₀_levels_[binding_eV,kinetic_eV,electrons,make-up]": [[7.0, 14.8, 1, "93% Ge 4p"], [10.7, 42.5, 1, "50% O 2p, 21% Ge 4s"], [11.1, 49.1, 3, "62% O 2p"], [12.8, 33.3, 1, "38% Ge 4s, 24% O 2p"], [13.4, 33.0, 1, "37% Ge 4s, 22% O 2p"], [15.4, 36.9, 2, "42% C 2p, 30% O 2p"], [15.6, 32.5, 2, "49% C 2p, 24% H 1s"], [17.2, 33.9, 2, "37% O 2p, 30% Ge 4s"], [22.4, 42.2, 2, "37% C 2s, 30% H 1s"], [30.7, 69.1, 2, "66% O 2s"], [280.7, 435.6, 2, "99% C 1s", "DFT's"], [522.9, 793.9, 2, "100% O 1s", "DFT's"]], "BEB_cross_section_Å²": {"8 eV": 0.258, "10 eV": 0.733, "12 eV": 1.28, "15 eV": 2.32, "20 eV": 4.19, "30 eV": 6.69, "50 eV": 8.52, "70 eV": 8.78, "100 eV": 8.38, "200 eV": 6.52, "500 eV": 3.78, "1000 eV": 2.28}, "its_peak": {"eV": 67, "Å²": 8.78}, "BEB_rate_coefficient_for_Maxwellian_electrons_m³_per_s": {"kT = 2 eV": 8.3e-16, "kT = 3 eV": 4.1e-15, "kT = 5 eV": 1.8e-14, "kT = 10 eV": 7.4e-14}, "agreement": "Its first level, at 6.96 eV, is 2% above ωB97M-V's vertical ionisation energy without its spin–orbit shift. Its peak is 9% above that on Hartree–Fock's levels, and its rate at kT = 3 eV is within 1% of theirs."}, "in_ωB97M-V": {"dipole_moment_D": 1.07, "mean_polarisability_Å³": 8.39}, "atoms_in_ωB97X-D3(BJ)_Å": "Ge 0.000 0.000 0.000; C 0.989 1.723 2.025; O 0.335 1.559 0.776; H 0.316 2.236 2.719; H 1.882 2.338 1.885; H 1.283 0.761 2.461", "run_times": ["ωB97X-D3(BJ) relaxations of a neutral species, with its vibrations, and its single points in four functionals and with spin–orbit coupling, and its ions at that structure, its Hartree–Fock orbitals and its dipole in small fields, in PySCF (6 atoms): 230 s on 4 vCPUs (AMD EPYC).", "ωB97X-D3(BJ) single points of a neutral and its cation, with the neutral's Hartree–Fock orbitals and G0W0 levels, in PySCF (6 atoms): 22 s on 4 vCPUs (Intel Xeon)."]}